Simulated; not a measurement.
{"formula": "CaMgAuAl", "space_group": "Amm2", "property": "orbital make-up of the electronic states", "method": {"name": "r²SCAN, with Löwdin's projections of the states", "program": "our DFT code", "known_error": "In our tests on 61 crystals, our DFT code and VASP agreed within 0.05 eV on a centre and 1 point on a share nine times in ten, but another choice of orbitals often changes a share by 10 to 60% of itself, and typically moves a centre by 0.1 eV, or by 0.3 for an early metal's d and 0.7 for a metal's p."}, "notes": ["Our DFT code projects the states on free atoms' orbitals, made orthogonal by Löwdin's method, and our own script averages over energy, so counts and shares are approximate.", "A shell's centre is the mean energy of the middle 80% of its filled states, over all its element's atoms, and its marks are the means around their 10% and 90% points. Its count includes its share of the bonds, so a formally empty shell has one too.", "Energies are from the Fermi level, and states are counted down to −12 eV, or −17 for Al 3p. A shell may have gaps between its marks, so its centre is a mean and needn't be a level. Weight in a distant band can pull a mark far out, and the centre too.", "Densities of states are of both spins, and are converged to about 5%, except beside narrow peaks and in dips. Those at the Fermi level are averaged over about 0.1 eV, so beside a steep edge they take in its tail.", "The empty d shell of Ca is projected on for the shares, and not for the counts.", "The d shell of Ca is wide enough to take in part of the neighbours' states, so its weight at the Fermi level can be too high.", "These states are calculated without spin–orbit coupling, which would split Au 5d."], "caution": "Some of these results are doubtful; see the notes after them.", "structure": {"cell": {"a": 7.6, "b": 4.384, "c": 10.504}, "sites": [["Ca", "2a", 0, 0, 0], ["Ca", "2b", 0.5, 0, 0.1255], ["Mg", "4c", 0.1993, 0, 0.7139], ["Au", "2a", 0, 0, 0.2903], ["Au", "2b", 0.5, 0, 0.8504], ["Al", "4c", 0.3114, 0, 0.4088]], "relaxed_in": "r²SCAN", "starting_structure": "a calculated one from the Open Quantum Materials Database"}, "values": {"filled_shells": {"Au 5d": {"electrons_per_atom": 9.7, "centre_eV": -5.42, "lower_mark_eV": -6.0, "upper_mark_eV": -4.8}, "Al 3p": {"electrons_per_atom": 3.0, "centre_eV": -2.49, "lower_mark_eV": -6.2, "upper_mark_eV": -0.4}}, "states_at_the_fermi_level_per_eV_per_atom": 0.35, "mean_states_per_eV_per_atom_in_ranges_from_the_fermi_level": {"−1.5 to 0 eV": 0.43, "−0.3 to 0 eV": 0.41, "0 to 0.3 eV": 0.39, "0 to 1.5 eV": 0.31}, "shares_at_the_fermi_level_percent": {"Al 3p": 28, "Ca 3d": 27, "Au 5d": 3, "the rest": 42}, "states_at_the_fermi_level_per_eV_per_atom_of_its_element": {"Ca 3d": 0.38, "Au 5d": 0.047, "Al 3p": 0.39}}, "ground_state": {"method": "r²SCAN", "program": "our DFT code", "energy_above_hull_meV_per_atom": 15, "magnetic_order": "none"}, "notes_on_the_results": {"notes": ["Within 1.5 eV of the Fermi level the density of states, per eV and atom and averaged over about 0.1 eV, is highest (0.48) at −0.70 eV. It stays above half of that from −2.68 to +0.93 eV, which reaches beyond those 1.5 eV. Within 1.5 eV of the Fermi level it is lowest (0.19) at +1.35 eV.", "The rest of the states lies in shells that aren't named, such as most elements' outer s, or in no orbital, as between the atoms. At the Fermi level it is so large that the named shells are a poor description. Most metals' empty p shells aren't projected on, so their neighbours' counts and shares take in part of that weight."]}, "run_times": {"this_property": ["Our DFT code, r²SCAN single point with density of states, 2 runs (8 atoms, 405 k-points, 2,304-point k-mesh for the density of states): 24 to 32 s each on 16 vCPUs (AMD EPYC).", "Of these, the runs added for the analysis of the shells (methods run: r²SCAN) used 8.5 vCPU-minutes.", "Of these, the runs added for the analysis of the Fermi level (methods run: r²SCAN) used 6.4 vCPU-minutes.", "A calculation may also rest on runs that weren't added for it."]}}